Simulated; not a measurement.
{"formula": "LaPtGa6", "space_group": "P4/mmm", "property": "plasma frequency and Fermi velocity", "method": {"name": "r²SCAN", "program": "The DFT code and BoltzTraP2 26.3.1", "known_error": "In our tests on 28 metals, its plasma frequencies missed the measured ones by 13% in the median and were mostly too high, most of all in the magnets Fe and FeSn, at 1.7 and 2.6 times the measured."}, "notes": ["BoltzTraP2 interpolated the bands from 858 irreducible k-points. The sums over the Fermi surface are at 300 K, without spin–orbit coupling. The plasma frequency is Drude's, unscreened. All electrons are taken to have one mean free path λ, which isn't calculated. Correlations that make electrons heavier are left out."], "values": {"plasma_frequency_eV": 4.68, "rms_fermi_velocity_1e5_m_per_s": 7.61, "resistivity_times_mean_free_path_1e-16_ohm_m2": 18.1, "lowest_plasma_frequency_eV": 3.64, "highest_plasma_frequency_eV": 5.13, "resistivity_times_mean_free_path_along_best_axis_1e-16_ohm_m2": 15.5, "resistivity_times_mean_free_path_along_worst_axis_1e-16_ohm_m2": 27.3}, "structure": {"cell": {"a": 4.373, "c": 7.955}, "sites": [["La", "1a", 0, 0, 0], ["Pt", "1b", 0, 0, 0.5], ["Ga", "2h", 0.5, 0.5, 0.1521], ["Ga", "4i", 0, 0.5, 0.3294]], "relaxed_in": "r²SCAN", "starting_structure": "a calculated one from the Alexandria database"}, "ground_state": {"method": "r²SCAN", "program": "dft", "energy_above_hull_meV_per_atom": 0, "magnetic_order": "none"}, "notes_on_the_results": {"notes": ["The plasma frequency is 5.13 eV in the ab plane and 3.64 along c, with a root mean square of 4.68. On their own k-mesh, these sums have 0.28 states per eV and atom at the Fermi level.", "The resistivity times λ is 15.5 × 10⁻¹⁶ Ω m² in the ab plane and 27.3 along c, with a harmonic mean of 18.1."]}, "run_times": {"this_property": ["r²SCAN single point with band energies, 2 runs (8 atoms, 294 k-points): 15 s (bands at 60 k-points) and 22 s (bands at 147 k-points) on 4 vCPUs (AMD EPYC).", "r²SCAN single point with band energies, 5 runs (8 atoms, 294 k-points): from 10 s (bands at 324 k-points) to 21 s (bands at 858 k-points) on 16 vCPUs (AMD EPYC), summing to 67 s.", "BoltzTraP2, band interpolation and Boltzmann transport, 4 runs (8 atoms, 4 bands): from 5 s (60 irreducible k-points) to 10 s (858 irreducible k-points) on 4 vCPUs (AMD EPYC), summing to 31 s.", "Together these used 22 vCPU-minutes."]}}